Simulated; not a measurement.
{"formula": "Ni(OH)2", "space_group": "P-3m1", "property": "surface energy and band edges", "of": {"face": "(0 1 -1 3)", "termination": "0.5 H (out of NiH2), with half a plane of O at 0.84 Å, Ni0.5H0.5 (out of NiH2) at 1.30 Å, half a plane of O at 1.75 Å, half a plane of O at 2.15 Å, Ni0.5H1.5 (out of NiH2) at 2.61 Å, half a plane of O at 3.05 Å, O at 3.46 Å, NiH1.5 (out of NiH2) at 3.91 Å and O at 4.36 Å beneath it as cut"}, "method": {"name": "r²SCAN+U+rVV10 (U = 2.4 eV on Ni) on a slab, with HSE06 for the band edges that are marked so", "program": "dft", "known_error": "Magnets with a gap are untested, and on ten faces of other crystals ionisation energies were on average 0.8 eV too low in r²SCAN and 0.4 eV off in HSE06, and up to 1.7 and 1.1 too low. No slab in those tests had a U."}, "notes": ["The slab was started in the crystal's magnetic order, and no other was tried at the face.", "The band edges are the crystal's own, and leave out the face's states in the gap.", "Layers, chains or molecules can stay where the learned potential left them, with forces under the limit, so the outer atoms' moves are unsure.", "The moments are sizes, for each element's outermost atoms, however deep those lie. Each is within a sphere whose radius is about 0.4 of its atom's shortest bond, so a change in that bond at the face changes the value by that alone.", "The cut isn't flat, but goes round some atoms.", "The cut breaks 6.9 Ni–O (2.07 Å) bonds per nm², for the two new faces together.", "With a U, the d or f electrons at a face may have several states, and no other was sought.", "The slab is bare and stoichiometric. A learned potential (PET-OMat) chose its cut and starting positions, from which r²SCAN+U+rVV10 relaxed it, with its middle held. A reconstruction may have been missed.", "The remaining notes are on the crystal's structure and ground state.", "In our tests on oxides of divalent Mn or Ni, the gap in r²SCAN with a U was mostly too narrow, by up to 1.8 eV.", "r²SCAN+U+rVV10 can choose the wrong magnetic order, or give one to a crystal that really has none."], "caution": "Some of these results are doubtful; see the notes after them.", "structure": {"cell": {"a": 3.124, "c": 4.474}, "sites": [["Ni", "1a", 0, 0, 0], ["O", "2d", "1/3", "2/3", 0.2267], ["H", "2d", "1/3", "2/3", 0.4421]], "relaxed_in": "r²SCAN+U+rVV10 (U = 2.4 eV on Ni)", "starting_structure": "a calculated one from the Materials Project", "slab": {"atoms": 120, "thickness_A": 15.7, "surface_cell": {"a": 3.12, "b": 18.54, "gamma": 90.0}}}, "values": {"surface_energy_J_per_m2": 0.63, "ionisation_energy_eV": 4.37, "electron_affinity_eV": 0.71, "ionisation_energy_hse06_eV": 5.04, "electron_affinity_hse06_eV": 0.17, "gap_at_face_eV": 3.07, "empty_surface_states_below_conduction_bottom_eV": 0.59, "tensile_surface_stress_averaged_over_directions_N_per_m": 0.4, "outer_atoms_move_out_from_slab_middle_A": {"H": -0.07}, "moment_within_spheres_of_topmost_atoms_μB": {"Ni": 1.68}, "their_moment_within_spheres_in_the_crystal_μB": {"Ni": 1.72}}, "ground_state": {"method": "r²SCAN+U+rVV10", "program": "dft", "energy_above_hull_meV_per_atom": 0, "magnetic_order": "antiferromagnetic"}, "notes_on_the_results": {"notes": ["The lowest of the face's empty states lies only 1.30 eV under the vacuum level, and so may reach well outside the face.", "Another cut of this face gives 0.61 J/m²."]}, "run_times": {"this_property": ["The learned potential PET-OMat, first guess at the structure, which DFT may not use (10 atoms): 14 s on 4 vCPUs (AMD EPYC).", "The learned potential PET-OMat, screening and relaxations of candidate slabs, 3 runs (at most 96 atoms): from 3.0 min (1 face) to 6.3 min (12 faces) on 16 vCPUs (AMD EPYC), summing to 14 min.", "r²SCAN+U+rVV10 relaxation in a fixed cell, 8 runs (spin-polarised, cell with vacuum): from 9 s (20 atoms, 36 k-points, 4 steps) to 89 s (120 atoms, 6 k-points, 4 steps) on 16 vCPUs (AMD EPYC), summing to 6.2 min.", "r²SCAN+U+rVV10 single point, 4 runs (spin-polarised): from 7 s (10 atoms, 147 k-points) to 15 s (20 atoms, 49 k-points, cell with vacuum) on 4 vCPUs, summing to 44 s.", "r²SCAN+U+rVV10 single point, 11 runs (spin-polarised): from 9 s (30 atoms, 49 k-points, cell with vacuum) to 1.9 min (120 atoms, 14 k-points, cell with vacuum) on 16 vCPUs, summing to 7.7 min.", "r²SCAN+U+rVV10 single point with band energies, 4 runs (spin-polarised, cell with vacuum): from 13 s (30 atoms, 49 k-points, bands at 19 k-points) to 3.8 min (120 atoms, 14 k-points, bands at 16 k-points) on 16 vCPUs (AMD EPYC), summing to 6.9 min.", "r²SCAN+U+rVV10 single point with band energies, 2 runs (10 atoms, bands at 1 k-point, spin-polarised): 7 s (144 k-points) and 8 s (72 k-points) on 4 vCPUs (AMD EPYC).", "HSE06 single point with band energies (10 atoms, 72 k-points, bands at 1 k-point, spin-polarised): 8 s on 16 vCPUs (AMD EPYC).", "HSE06 single point, 4 runs (spin-polarised, cell with vacuum): from 34 s (20 atoms, 16 k-points) to 3.7 min (80 atoms, 4 k-points) on 16 vCPUs (AMD EPYC), summing to 9.2 min.", "Together these used 12 vCPU-hours.", "These runs were for 4 cuts of its faces together."]}}